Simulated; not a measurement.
{"formula": "Ca3SnO", "space_group": "Pm-3m", "property": "infrared spectrum", "method": {"name": "r²SCAN, from the harmonic vibrations at Γ and the Born charges", "program": "dft", "known_error": "In our tests of r²SCAN on 200 measured infrared and Raman lines of 41 crystals, half of the frequencies were within 1.6% and nine in ten within 7%, soft ones worst, but no intensity was compared with a measurement."}, "notes": ["By symmetry, the optical modes are 3T1u, seen in infrared spectra alone; and T2u, seen in neither.", "The lines are at their harmonic, transverse frequencies. Stability away from Γ wasn't calculated. Intensities are areas, averaged over directions and for a mole of the formula as it's written. A relative one has the largest as 100, and is null where symmetry forbids the line. Only the main shares of the kinetic energy are given. A line with no motion named may still stretch bonds.", "The remaining notes are on the crystal's structure and ground state.", "With spin–orbit coupling a gap in r²SCAN is usually too narrow, so it needn't be nearer the real one than the gap without."], "caution": "Some of these results are doubtful; see the notes after them.", "values": {"infrared_active_lines": 3, "strongest_line_cm-1": null}, "structure": {"cell": {"a": 4.817}, "sites": [["Ca", "3c", 0, 0.5, 0.5], ["Sn", "1a", 0, 0, 0], ["O", "1b", 0.5, 0.5, 0.5]], "relaxed_in": "r²SCAN", "starting_structure": "a measured one from the Crystallography Open Database"}, "ground_state": {"method": "r²SCAN", "program": "dft", "energy_above_hull_meV_per_atom": 0, "magnetic_order": "none"}, "notes_on_the_results": {"notes": ["In r²SCAN the least direct gap is only 0.14 eV, which is too small for us to rely on the response to a field. So the spectrum's numbers are only as calculated, and none but the number of lines counts as a value.", "The Born charges, as means over directions and each element's atoms, are 2.41 for Ca, −3.99 for Sn and −3.23 for O. A flat surface's strongest phonon polariton, at which the permittivity is −1, lies at 330 cm⁻¹.", "The highest longitudinal wave lies at 332 cm⁻¹.", "Spin–orbit coupling closes the gap in r²SCAN, so these values, which leave it out, may be far off.", "The remaining notes are on the crystal's structure and ground state.", "In r²SCAN, a gap as narrow as this crystal's is often half the real one, or less."]}, "run_times": {"this_property": ["r²SCAN DFPT Γ-point phonons, permittivity and Born charges with their ground state (5 atoms, 500 k-points, 1,960-point k-mesh for the field's response in a reduced basis): 91 s on 16 vCPUs (AMD EPYC)."]}}